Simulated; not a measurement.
{"formula": "HfS2", "space_group": "R-3m", "property": "large polarons", "method": {"name": "r²SCAN+rVV10, by Fröhlich's model and Feynman's solution of it, from the band masses, the Born charges and the vibrations at Γ, with the response to a field in r²SCAN", "program": "dft", "known_error": "In our tests on six simple semiconductors and halides, the electrons' coupling lay within 20% of the value that follows from measurements in five (listed by Devreese, arXiv:cond-mat/0004497) and was half of it in CuCl (whose measured phonon we took from memory), and holes, edges of d or f bands and compounds of Pb, Bi or Po weren't tested."}, "notes": ["Spin–orbit coupling is left out. Where the edge is made of the p, d or f levels of Hf, it can change a mass severalfold, and the other values change with the mass.", "Masses are in electron masses, at the polar phonons' energy from each band edge, and α is the Fröhlich coupling. The model leaves out short-range forces, which can trap a carrier whatever its α.", "Here k is in the reciprocal vectors of the cell that is given.", "The remaining notes are on the crystal's structure and ground state.", "The gap in r²SCAN+rVV10 is typically 20 to 30% too narrow, by our tests."], "caution": "Some of these results are doubtful; see the notes after them.", "structure": {"cell": {"a": 3.633, "c": 18.021}, "sites": [["Hf", "3a", 0, 0, 0], ["S", "6c", 0, 0, 0.2536]], "relaxed_in": "r²SCAN+rVV10", "starting_structure": "a calculated one from the Alexandria database"}, "values": {"electron_frohlich_coupling": 1.4, "electron_polaron_binding_meV": 50, "electron_polaron_mass_m_e": 0.66, "hole_frohlich_coupling": 1.78, "hole_polaron_binding_meV": 67, "hole_polaron_mass_m_e": 1.2, "mean_longitudinal_polar_phonon_meV": 36}, "ground_state": {"method": "r²SCAN+rVV10", "program": "dft", "energy_above_hull_meV_per_atom": 7, "magnetic_order": "none"}, "notes_on_the_results": {"notes": ["ε∞ is 7.24 and ε₀ is 25.2, and 1/ε∞ − 1/ε₀, as a mean over directions, is 0.0932. The longitudinal polar modes that screen most lie between 29 and 40 meV.", "Electrons, at the zone-boundary point k = (0, 0.5, 1): the conductivity mass is 0.48, and α uses ⟨√m⟩² = 0.58. Summed over the polar modes, α is 1.40, and with a mean phonon of 35 meV the length √(ħ/2mω) is 13.6 Å. The polaron is bound by 50.5 meV, and its mass is 0.66. With the band's anisotropy, the coupling is taken to add to the polaron's mass as α = 1.73 would in a round band. By direction and band, the masses run from about 0.25 to 2.6 or more, so one mass stands for them only roughly.", "Holes, at a point near k = (0.06, 0.06, 0): the conductivity mass is 0.79, and α uses ⟨√m⟩² = 0.99. Summed over the polar modes, α is 1.78, and with a mean phonon of 36 meV the length √(ħ/2mω) is 10.3 Å. The polaron is bound by 66.7 meV, and its mass is 1.2. With the band's anisotropy, the coupling is taken to add to the polaron's mass as α = 2.34 would in a round band. By direction and band, the masses run from about 0.39 to 4.1 or more, so one mass stands for them only roughly.", "With so narrow a calculated gap, ε∞ and a light band's mass can be far off, and the polarons' values with them.", "The remaining notes are on the crystal's structure and ground state.", "The crystal lies 7 meV per atom above another structure of this formula, in space group P-3m1."]}, "run_times": {"this_property": ["r²SCAN+rVV10 finite-difference Γ-point phonons with their ground state (3 atoms, 242 k-points): 16 s on 4 vCPUs (AMD EPYC).", "r²SCAN DFPT permittivity and Born charges with their ground state (3 atoms, 242 k-points, further k-points of its own for the field's response): 16 s on 4 vCPUs (AMD EPYC).", "r²SCAN+rVV10 single point with band energies, 3 runs (3 atoms, 196 k-points): from 4 s (bands at 1 k-point) to 6 s (bands at 197 k-points) on 4 vCPUs (AMD EPYC), summing to 15 s.", "Together these used 3.1 vCPU-minutes."]}}